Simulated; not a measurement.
{"material": "amorphous SiO₂/largely crystalline HfO₂ with an oxide layer of 50% Ta and 50% W, at 3.6×10¹⁴ cations/cm²", "family": "thinner and thicker dipole layers between amorphous silica and largely crystalline hafnia", "design": {"dopant": "W", "codopant": "Ta", "share": 50, "cations": 4}, "added_cations_1e14_per_cm2": {"Ta": 1.81, "W": 1.81}, "method": "Learned potentials made this structure. NEP89 quenched the two films, and PET-MAD relaxed them, and then, with every mass set to 25 u, melted the middle of the stack at 5000 K, held it at 3200 K for 4.5 ps, cooled it to 1400 K in 9 ps and then to 100 K, and relaxed it. r²SCAN at 500 eV (PAW, Γ point, dipole correction) then relaxed it for up to 12 steps, towards 0.12 eV/Å. Atoms tagged 0 stayed where the potentials put them, and those tagged 2 moved as one body. The undoped stacks' and crystalline oxides' values were calculated beforehand in the DFT code, with the same PAW files. A threshold shift is the vacuum step of a blank, which is the same stack with a layer of HfO₂, less this stack's. The blank's layer has as many cations as this one. What HSE06 adds to the blank is taken from a blank with eight. No cell was tested for whether bonds still join the silica to the hafnia.", "check_against_measurements": "At this dose the method failed its check. With La, Al and Y, mean shifts from the blank were 0.165 V off, where predicting no shift gives 0.166, though the three came out in the measured order. From the stack with no layer, which wasn't the check's zero, they were 0.05 V off. The measured values were interpolated or scaled from other doses, and the other elements and quantities are unchecked at this one. Measured with Ta alone, in other stacks: about +0.1 V from a cap of unknown dose (Sato et al., VLSI Symposium 2008). No measured shift was compared for W.", "limits": "There is no silicon channel, gate metal or fixed charge, and the layer was put at the interface by hand. The potentials have no explicit long-range electrostatics. PET-MAD's energies favour large dipoles more than r²SCAN's do, so it probably exaggerates differences between layers. The slab's free faces can set its gap. The melt's height is fixed by an assumed volume for each oxide, which the added thickness mostly repeats.", "note": "This is one small glass. Its step scatters from glass to glass by 0.6 to 1.2 V, depending on the layer, so only the mean of many is a prediction. A state's shares are as the DFT code divides it among the atoms, and another division would give other shares.", "zero_of_the_shifts": "The blank only adds HfO₂ to HfO₂, which should shift nothing, yet its vacuum step lies 0.21 ± 0.05 V from that of the stack with no layer, for an unknown cause. So the zero of these shifts is unsure by about that much, and those from the blank were mostly more negative than the measured ones. This layer's mean shift is negative from the blank and positive from the stack with no layer, so the calculation doesn't show which way it moves a threshold.", "threshold_shift_of_all_cells_V": {"mean": -0.165, "standard_error": 0.078, "cells": 126, "mean_from_the_stack_with_no_layer": 0.047}, "r2SCAN": {"vacuum_step_hafnia_less_silica_eV": -0.602, "slab_gap_eV": 2.657, "highest_filled_state_shares": {"O": 0.95, "Si": 0.0, "Hf": 0.04, "Ta": 0.0, "W": 0.0}, "lowest_empty_state_shares": {"O": 0.37, "Si": 0.01, "Hf": 0.05, "Ta": 0.07, "W": 0.5}, "threshold_shift_V": 0.276, "largest_force_left_eV_per_angstrom": 0.118, "dopants": {"Ta": {"effective_coordination_number": 4.93, "oxygen_bond_angstrom": 1.947, "share_of_its_oxygens_on_Si": 0.3, "share_of_its_oxygens_on_Hf": 0.6}, "W": {"effective_coordination_number": 4.32, "oxygen_bond_angstrom": 1.82, "share_of_its_oxygens_on_Si": 0.11, "share_of_its_oxygens_on_Hf": 0.89}}, "Si_O_Si_bridges": 41, "oxygens_on_one_Si": 14, "O_O_bonds": 0}, "structure_from_the_learned_potentials": {"cell_angstrom": [10.5, 10.5, 29.0], "elements": "O Si O O O O Si O O O Si O O O Si O O Si O Si O Si O O O Si O Si Si O Si Si O O O O Si O O O O O Si O O O O O Si Si Si Si O O O O O O O O Si O O Si Si Si O O Si O Si O Hf O O O Hf Hf Hf O O O Hf Hf O O O Hf Hf O O Hf O O O O Hf O O Hf Hf Hf O O O O O O Hf O Hf O O O O O Hf O Hf Hf O Hf O Hf O O O O O O Hf O Hf O O O O O Hf Hf O O O O O Ta O O W O O O O W O Ta O O O", "tags": "101011110110010110111010100010111101110000100001001010100100000101101100222222211122122112121111122112221122211121212121212121212211221212111211111111111111111", "positions_angstrom": [[7.167, 9.617, 15.264], [9.276, 6.598, 9.074], [1.147, 10.372, 10.511], [2.996, 5.014, 5.357], [7.722, 2.715, 11.286], [7.37, 8.707, 12.795], [9.507, 5.575, 11.764], [8.926, 0.634, 11.025], [1.563, 6.036, 7.088], [8.667, 6.164, 10.499], [10.335, 10.375, 11.476], [9.256, 2.443, 7.641], [2.486, 1.594, 9.081], [6.687, 6.625, 19.45], [8.118, 1.306, 7.53], [9.526, 8.835, 14.23], [3.97, 5.024, 12.384], [5.619, 5.34, 8.628], [3.535, 0.199, 11.483], [2.66, 0.28, 10.049], [5.406, 0.027, 13.302], [3.418, 9.474, 7.611], [4.479, 2.458, 12.312], [8.483, 7.932, 8.555], [5.022, 8.29, 14.202], [4.455, 5.193, 6.06], [5.246, 6.572, 5.697], [1.819, 4.564, 6.424], [6.315, 9.25, 13.953], [4.248, 5.209, 7.717], [4.929, 0.942, 12.047], [0.955, 3.723, 10.515], [2.123, 3.395, 13.262], [0.455, 5.161, 11.13], [0.328, 7.123, 9.02], [6.322, 5.871, 12.871], [8.946, 8.272, 12.828], [2.554, 3.584, 10.743], [0.644, 3.569, 8.928], [4.739, 2.2, 7.774], [10.146, 8.079, 6.646], [4.772, 8.794, 7.035], [6.604, 5.568, 14.471], [6.522, 4.073, 8.108], [7.016, 1.912, 6.496], [3.622, 9.763, 9.213], [6.17, 6.789, 8.155], [6.085, 0.7, 10.972], [5.922, 2.996, 7.018], [5.887, 7.631, 6.782], [7.494, 1.331, 10.521], [8.675, 8.676, 7.13], [9.817, 8.856, 11.59], [8.685, 10.321, 7.178], [0.162, 2.573, 11.332], [0.257, 4.085, 6.321], [2.465, 3.141, 6.945], [9.038, 4.288, 12.593], [2.119, 8.528, 7.464], [7.323, 1.287, 8.945], [10.026, 3.853, 7.774], [3.101, 0.407, 6.878], [5.366, 3.873, 5.758], [5.084, 6.027, 11.766], [0.922, 7.451, 7.527], [4.747, 3.739, 15.992], [0.072, 0.536, 12.963], [9.201, 5.213, 8.175], [3.298, 3.603, 12.184], [5.463, 5.443, 10.251], [3.167, 1.871, 7.626], [7.318, 8.254, 6.292], [9.709, 2.477, 22.114], [8.354, 9.481, 23.574], [3.103, 5.977, 23.584], [8.354, 5.976, 23.576], [9.722, 5.976, 22.107], [7.052, 4.224, 23.213], [9.722, 9.478, 22.105], [4.806, 9.881, 16.464], [1.403, 10.38, 19.036], [10.035, 6.612, 15.607], [1.807, 7.726, 23.214], [7.059, 7.727, 23.205], [2.116, 9.456, 16.4], [8.295, 0.741, 21.624], [5.904, 2.479, 23.642], [8.48, 8.259, 16.004], [8.401, 7.697, 19.495], [3.046, 4.219, 21.633], [4.43, 4.357, 17.512], [1.799, 0.729, 23.221], [5.153, 5.005, 15.088], [6.411, 0.466, 18.556], [5.945, 2.641, 16.32], [7.291, 8.601, 17.846], [3.544, 8.83, 13.015], [0.651, 2.477, 23.643], [5.574, 4.225, 21.829], [3.288, 0.668, 15.933], [8.018, 2.553, 15.554], [4.469, 5.977, 22.111], [0.326, 4.224, 21.831], [5.914, 5.982, 23.634], [9.903, 2.878, 14.568], [9.55, 4.724, 17.791], [3.058, 7.729, 21.63], [5.573, 0.731, 21.829], [4.457, 2.478, 22.12], [4.31, 2.358, 20.0], [3.108, 0.671, 19.559], [4.337, 9.579, 19.58], [5.915, 9.476, 23.635], [1.326, 1.274, 15.686], [5.584, 7.729, 21.817], [9.571, 7.54, 17.845], [7.052, 0.73, 23.213], [6.652, 4.382, 18.464], [4.469, 9.479, 22.113], [1.349, 3.114, 15.0], [3.095, 2.48, 23.602], [0.805, 8.974, 17.801], [8.296, 4.218, 21.625], [8.469, 4.12, 19.513], [0.662, 5.981, 23.638], [3.801, 1.366, 17.822], [3.103, 9.48, 23.585], [7.134, 2.467, 19.849], [0.325, 0.731, 21.83], [3.044, 0.741, 21.635], [0.852, 9.856, 14.632], [9.328, 6.716, 12.872], [1.801, 4.224, 23.22], [8.346, 2.479, 23.593], [1.462, 6.963, 17.834], [0.336, 7.728, 21.821], [3.5, 2.81, 15.505], [8.309, 7.729, 21.62], [5.63, 2.454, 18.511], [8.413, 0.99, 19.278], [9.202, 9.573, 19.776], [0.661, 9.474, 23.637], [4.225, 5.779, 19.911], [7.241, 6.848, 15.249], [8.475, 1.869, 17.434], [9.167, 2.423, 12.604], [2.901, 0.038, 14.089], [9.309, 5.954, 20.022], [5.292, 5.82, 18.569], [9.642, 2.504, 19.911], [10.06, 9.653, 16.428], [1.354, 4.641, 16.303], [1.759, 8.363, 13.625], [0.228, 5.875, 17.032], [7.881, 1.614, 13.812], [5.518, 9.32, 18.004], [7.571, 4.331, 14.903], [4.38, 7.486, 11.714], [4.895, 7.35, 17.695]]}, "structure_after_r2SCAN": {"cell_angstrom": [10.5, 10.5, 29.0], "elements": "O Si O O O O Si O O O Si O O O Si O O Si O Si O Si O O O Si O Si Si O Si Si O O O O Si O O O O O Si O O O O O Si Si Si Si O O O O O O O O Si O O Si Si Si O O Si O Si O Hf O O O Hf Hf Hf O O O Hf Hf O O O Hf Hf O O Hf O O O O Hf O O Hf Hf Hf O O O O O O Hf O Hf O O O O O Hf O Hf Hf O Hf O Hf O O O O O O Hf O Hf O O O O O Hf Hf O O O O O Ta O O W O O O O W O Ta O O O", "tags": "101011110110010110111010100010111101110000100001001010100100000101101100222222211122122112121111122112221122211121212121212121212211221212111211111111111111111", "positions_angstrom": [[7.191, 9.672, 15.218], [9.276, 6.598, 9.074], [1.136, 10.371, 10.481], [2.996, 5.014, 5.357], [7.715, 2.734, 11.274], [7.377, 8.706, 12.769], [9.526, 5.598, 11.752], [8.92, 0.659, 11.017], [1.563, 6.036, 7.088], [8.668, 6.18, 10.498], [10.329, 10.393, 11.453], [9.256, 2.443, 7.641], [2.486, 1.594, 9.081], [6.683, 6.756, 19.389], [8.118, 1.306, 7.53], [9.538, 8.889, 14.19], [3.996, 5.037, 12.384], [5.619, 5.34, 8.628], [3.519, 0.214, 11.469], [2.651, 0.277, 10.041], [5.404, 0.011, 13.264], [3.418, 9.474, 7.611], [4.456, 2.462, 12.326], [8.483, 7.932, 8.555], [5.046, 8.295, 14.207], [4.455, 5.193, 6.06], [5.246, 6.572, 5.697], [1.819, 4.564, 6.424], [6.331, 9.257, 13.931], [4.248, 5.209, 7.717], [4.908, 0.951, 12.037], [0.966, 3.739, 10.511], [2.101, 3.447, 13.235], [0.471, 5.184, 11.111], [0.328, 7.123, 9.02], [6.351, 5.921, 12.832], [8.958, 8.289, 12.808], [2.57, 3.606, 10.727], [0.644, 3.569, 8.928], [4.739, 2.2, 7.774], [10.146, 8.079, 6.646], [4.772, 8.794, 7.035], [6.631, 5.637, 14.434], [6.522, 4.073, 8.108], [7.016, 1.912, 6.496], [3.622, 9.763, 9.213], [6.17, 6.789, 8.155], [6.063, 0.735, 10.958], [5.922, 2.996, 7.018], [5.887, 7.631, 6.782], [7.482, 1.349, 10.521], [8.675, 8.676, 7.13], [9.809, 8.875, 11.555], [8.685, 10.321, 7.178], [0.174, 2.584, 11.315], [0.257, 4.085, 6.321], [2.465, 3.141, 6.945], [9.039, 4.308, 12.552], [2.119, 8.528, 7.464], [7.323, 1.287, 8.945], [10.026, 3.853, 7.774], [3.101, 0.407, 6.878], [5.366, 3.873, 5.758], [5.094, 6.052, 11.754], [0.922, 7.451, 7.527], [4.743, 3.851, 15.958], [0.088, 0.555, 12.929], [9.201, 5.213, 8.175], [3.299, 3.628, 12.179], [5.458, 5.447, 10.244], [3.167, 1.871, 7.626], [7.318, 8.254, 6.292], [9.697, 2.643, 22.062], [8.342, 9.646, 23.522], [3.092, 6.142, 23.532], [8.342, 6.142, 23.523], [9.71, 6.141, 22.055], [7.04, 4.39, 23.161], [9.71, 9.644, 22.053], [4.863, 10.015, 16.38], [1.406, 10.511, 18.99], [10.07, 6.717, 15.584], [1.795, 7.892, 23.162], [7.047, 7.893, 23.153], [2.143, 9.555, 16.394], [8.284, 0.906, 21.572], [5.892, 2.644, 23.59], [8.504, 8.342, 15.981], [8.393, 7.841, 19.455], [3.034, 4.385, 21.581], [4.409, 4.482, 17.464], [1.787, 0.894, 23.169], [5.175, 5.107, 15.054], [6.434, 0.604, 18.515], [5.946, 2.754, 16.285], [7.29, 8.734, 17.807], [3.564, 8.839, 13.033], [0.64, 2.643, 23.591], [5.563, 4.39, 21.777], [3.301, 0.761, 15.893], [8.008, 2.615, 15.515], [4.458, 6.143, 22.059], [0.314, 4.39, 21.779], [5.902, 6.148, 23.582], [9.909, 2.927, 14.511], [9.531, 4.847, 17.751], [3.046, 7.895, 21.577], [5.562, 0.897, 21.777], [4.445, 2.644, 22.068], [4.3, 2.506, 19.944], [3.1, 0.821, 19.515], [4.345, 9.735, 19.536], [5.903, 9.641, 23.583], [1.34, 1.352, 15.635], [5.572, 7.894, 21.765], [9.569, 7.648, 17.812], [7.04, 0.895, 23.16], [6.636, 4.528, 18.41], [4.457, 9.644, 22.061], [1.343, 3.194, 14.983], [3.083, 2.646, 23.55], [0.823, 9.081, 17.788], [8.284, 4.384, 21.573], [8.45, 4.283, 19.472], [0.65, 6.146, 23.586], [3.826, 1.458, 17.772], [3.091, 9.646, 23.533], [7.137, 2.617, 19.784], [0.314, 0.897, 21.778], [3.032, 0.906, 21.582], [0.874, 9.901, 14.617], [9.374, 6.74, 12.86], [1.789, 4.39, 23.168], [8.334, 2.644, 23.541], [1.466, 7.069, 17.833], [0.324, 7.893, 21.768], [3.5, 2.919, 15.465], [8.297, 7.895, 21.568], [5.625, 2.594, 18.477], [8.422, 1.136, 19.238], [9.213, 9.715, 19.726], [0.65, 9.64, 23.584], [4.222, 5.939, 19.847], [7.282, 6.914, 15.206], [8.507, 1.953, 17.366], [9.174, 2.447, 12.591], [2.924, 0.074, 14.062], [9.307, 6.112, 19.975], [5.282, 5.97, 18.497], [9.628, 2.673, 19.858], [10.092, 9.727, 16.38], [1.343, 4.724, 16.283], [1.777, 8.386, 13.647], [0.245, 5.979, 17.019], [7.879, 1.643, 13.792], [5.523, 9.473, 17.954], [7.588, 4.391, 14.838], [4.386, 7.508, 11.703], [4.898, 7.508, 17.631]]}, "run_times": ["melt and quench of 2 cells with the learned potential PET-MAD, 64 runs (159 atoms): 2,509 to 5,052 s each on 4 vCPUs (AMD EPYC, Intel Xeon).", "r²SCAN relaxation, 128 runs (159 atoms): 104 to 680 s each on 16 vCPUs (AMD EPYC, Intel Xeon).", "HSE06 single point, 4 runs (159 atoms): 399 to 726 s each on 16 vCPUs (AMD EPYC)."]}